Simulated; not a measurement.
{"formula": "Fe2Pd7Pt2", "space_group": "P-1", "property": "relaxed structure and formation energy", "method": {"name": "r²SCAN", "program": "dft", "known_error": "On magnetic metals in our tests, it missed measured formation enthalpies by 0.08 eV per atom and volumes by 2% on average. Its competing phases and elements may have used any of our builds. Put on one zero, their energies agreed within 0.13 meV per atom in nine of ten, but about one magnetic run in fifty ended in another state."}, "notes": ["A learned potential took the relaxation's first steps, and DFT finished it. No distortion of lower symmetry was looked for, except any that an order of spins or orbitals brings, so the crystal may be unstable against one.", "The values with spin–orbit coupling rest on a further run, with no atom moved and the spins started along c. All the others leave it out.", "The hull is built from a list of measured and predicted phases of these elements, in the same method. Most of those were relaxed by a learned potential and then loosely by DFT, which in a few left the potential's cell as it was.", "In our tests the cohesive energies of 22 transition metals missed by 0.4 eV per atom on average, and a compound carries its elements' errors in proportion.", "The states at the Fermi level are averaged over about 0.1 eV.", "A label such as Pd1 counts that element's sites, in the structure's order.", "The formation energy is relative to ferromagnetic bcc Fe, fcc Pd (ferromagnetic in r²SCAN, unlike the real metal; the moments lower that metal by about 10 meV per Pd atom) and fcc Pt.", "Our list of phases has no other structure of this formula, so none was compared.", "r²SCAN puts the magnetic metals Cr, Fe and Co too low in energy beside many of their compounds, so one that has been made can seem unstable, most of all where that element is among its competing phases. In our tests, the formation energies of CoSb, Co₂P, Zr₂Co, HfCo₂, FeGe, FeSi and Cr₃Si lay about 0.1 to 0.2 eV per atom above measured ones, but those of Pt's alloys with Cr or Fe (CrPt₃, FePt, FePt₃ and Fe₃Pt) lay about as far below.", "r²SCAN can give a metal moments that are too large, or that the real one lacks, and can choose the wrong order."], "values": {"formation_energy_eV_per_atom": -0.157, "energy_above_hull_meV_per_atom": 15, "cohesive_energy_eV_per_atom": 4.65, "band_gap_eV": 0.0, "states_at_fermi_level_per_eV_per_atom": 0.64, "unenhanced_sommerfeld_coefficient_mJ_per_K2_per_mol_of_atoms": 1.5, "density_g_per_cm3": 12.87, "volume_Å3_per_atom": 14.62, "magnetic_order": "ferromagnetic", "kind_of_order_is_decided_in_this_method": true, "net_moment_μB_per_formula_unit": 9.77, "formation_energy_with_spin_orbit_eV_per_atom": -0.151, "band_gap_with_spin_orbit_eV": 0.0, "states_at_fermi_level_with_spin_orbit_per_eV_per_atom": 0.66, "dimensions_of_bonding": 3, "is_polar": false, "nearest_neighbours_Å": {"Fe–Pt": 2.65, "Fe–Pd": 2.68, "Pd–Pt": 2.69}, "neighbours": {"Fe": "3 Pt (1 at 2.65, 1 at 2.69 and 1 at 2.71 Å), 8 Pd at 2.68 to 2.79 Å and 1 Fe at 2.87 Å [cuboctahedron]", "Pd1": "2 Pt at 2.70 Å, 8 Pd at 2.71 to 2.82 Å and 2 Fe at 2.79 Å [cuboctahedron]", "Pd2": "2 Fe at 2.68 and 2.77 Å, 7 Pd at 2.71 to 2.82 Å and 3 Pt (1 at 2.74, 1 at 2.75 and 1 at 2.78 Å) [cuboctahedron]", "Pd3": "2 Fe at 2.70 and 2.74 Å, 8 Pd at 2.70 to 2.79 Å and 2 Pt at 2.79 and 2.81 Å [cuboctahedron]", "Pd4": "2 Pt at 2.69 and 2.73 Å, 3 Fe (2 at 2.69 and 1 at 2.75 Å) and 7 Pd at 2.73 to 2.85 Å [cuboctahedron]", "Pt": "3 Fe (1 at 2.65, 1 at 2.69 and 1 at 2.71 Å), 8 Pd at 2.69 to 2.81 Å and 1 Pt at 2.92 Å [cuboctahedron]"}, "lowest_mixture_of_other_formulas": [{"formula": "FePd5", "space_group": "Cmmm", "share_of_atoms": 0.364, "formation_energy_eV_per_atom": -0.135, "structure_is_from": "Alexandria"}, {"formula": "FePdPt2", "space_group": "P4/mmm", "share_of_atoms": 0.364, "formation_energy_eV_per_atom": -0.261, "structure_is_by_analogy": true}, {"formula": "FePd8", "space_group": "I4/mmm", "share_of_atoms": 0.273, "formation_energy_eV_per_atom": -0.104, "structure_is_from": "OQMD"}], "energy_above_that_mixture_meV_per_atom": 15}, "structure": {"cell": {"a": 4.705, "b": 6.161, "c": 6.21, "alpha": 107.48, "beta": 104.99, "gamma": 98.45}, "sites": [["Fe", "2i", 0.1004, 0.8133, 0.3627], ["Pd", "1a", 0, 0, 0], ["Pd", "2i", 0.1864, 0.6294, 0.7242], ["Pd", "2i", 0.2677, 0.4534, 0.0924], ["Pd", "2i", 0.4461, 0.088, 0.8092], ["Pt", "2i", 0.3483, 0.2584, 0.453]], "relaxed_in": "r²SCAN", "before_relaxation": {"source": "a calculated one from the Alexandria database", "space_group": "P-1", "cell": {"a": 4.76, "b": 6.198, "c": 6.232, "alpha": 107.45, "beta": 104.89, "gamma": 98.08}, "sites": [["Fe", "2i", 0.0987, 0.8149, 0.3644], ["Pd", "1a", 0, 0, 0], ["Pd", "2i", 0.1861, 0.6302, 0.7232], ["Pd", "2i", 0.2674, 0.4545, 0.0935], ["Pd", "2i", 0.4466, 0.0887, 0.8096], ["Pt", "2i", 0.3501, 0.259, 0.453]]}}, "run_times": {"relaxation_and_ground_state": ["The learned potential PET-OMat, first guess at the structure, which DFT may not use (11 atoms): 7 s on 4 vCPUs (AMD EPYC).", "r²SCAN single point (11 atoms, 80 k-points, spin-polarised): 25 s on 4 vCPUs (AMD EPYC).", "r²SCAN single point, 24 runs: from 12 s (11 atoms, 324 k-points, light settings) to 95 s (22 atoms, 288 k-points, spin-polarised) on 16 vCPUs (AMD EPYC), summing to 17 min.", "r²SCAN relaxation, 2 runs (spin-polarised, 5 steps): 30 s (11 atoms, 240 k-points) and 90 s (22 atoms, 144 k-points) on 16 vCPUs (AMD EPYC).", "r²SCAN single point (11 atoms, 324 k-points, spin-polarised, light settings): 63 s on 16 vCPUs (AMD EPYC).", "r²SCAN single point with band energies, 2 runs (11 atoms, 616 k-points, bands at 362 k-points, spin-polarised): 57 to 60 s each on 16 vCPUs (AMD EPYC).", "r²SCAN single point with density of states (11 atoms, 120 k-points, 960-point k-mesh for the density of states, spin-polarised): 32 s on 16 vCPUs (AMD EPYC).", "r²SCAN+SOC single point with density of states (11 atoms, 120 k-points, 960-point k-mesh for the density of states): 2.2 min on 16 vCPUs (AMD EPYC).", "Together these used 6.7 vCPU-hours."]}}